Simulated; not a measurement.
{"series": "Ions by the loss of F from WOFₙ, in the gas", "what_changes": "the number of F ligands, n", "about": "These values are gathered from the members' own records, and the series may have further members that aren't given here. A pair of members is compared in the methods that have both. The methods disagree on it if two put it in opposite orders, each by more than any stated margin, and it's otherwise too close to tell if one is within that margin. Signs are counted likewise. A percentage is null where the mean size is within the margin. Agreement between methods doesn't show that they're right.", "quantities": [{"quantity": "the threshold at 0 K of dissociative attachment, with the electron on what is lost, in eV", "methods_and_checks": ["A threshold is the least energy that an electron has to bring for the parts at rest, with no barrier or resonance calculated, and a negative one means that the step gives out energy. Single points in PySCF, in a triple-zeta basis with diffuse functions (quadruple zeta for CCSD(T)), on ωB97X-D3(BJ) structures, with a shared spin–orbit shift and, unless the value is vertical, zero-point energy. A member may never have been made. Each ion has the lowest form that any start reached. Other isomers weren't searched for, and may lie lower. Thresholds of attachment aren't checked against measurements."], "members": [{"member": "e⁻ + WOF → WO + F⁻", "note": "The methods disagree on the spin of WO: the singlet is lower in r²SCAN-D4, by up to 0.03 eV. The relaxed WO is taken as the triplet in every method.", "ωB97M-V": 2.44, "PBE0-D3(BJ)": 2.76, "r²SCAN-D4": 3.04, "B2GP-PLYP-D3(BJ)": 2.44, "CCSD(T)": 2.39}, {"member": "e⁻ + WOF2 → WOF + F⁻", "ωB97M-V": 2.87, "PBE0-D3(BJ)": 2.66, "r²SCAN-D4": 2.82, "B2GP-PLYP-D3(BJ)": 2.85, "CCSD(T)": 2.77}, {"member": "e⁻ + WOF4 → WOF3 + F⁻", "ωB97M-V": 2.13, "PBE0-D3(BJ)": 2.23, "r²SCAN-D4": 2.46, "B2GP-PLYP-D3(BJ)": 2.24, "CCSD(T)": 2.2}], "agreement": {"margin": 0.05, "all methods": {"on_each_member's_sign": {"agree": 3, "disagree": 0}, "on_each_pair's_order": {"agree": 2, "disagree": 1}}, "PBE0-D3(BJ) against ωB97M-V": {"on_each_member's_sign": {"agree": 3, "disagree": 0}, "on_each_pair's_order": {"agree": 2, "disagree": 1}, "mean_difference": 0.07, "mean_absolute_difference_as_percent_of_the_mean_size": 8.5, "mean_absolute_difference_in_changes_between_members_as_percent_of_their_mean_size": 71.6}, "r²SCAN-D4 against ωB97M-V": {"on_each_member's_sign": {"agree": 3, "disagree": 0}, "on_each_pair's_order": {"agree": 2, "disagree": 1}, "mean_difference": 0.293, "mean_absolute_difference_as_percent_of_the_mean_size": 13.2, "mean_absolute_difference_in_changes_between_members_as_percent_of_their_mean_size": 87.8}, "B2GP-PLYP-D3(BJ) against ωB97M-V": {"on_each_member's_sign": {"agree": 3, "disagree": 0}, "on_each_pair's_order": {"agree": 3, "disagree": 0}, "mean_difference": 0.03, "mean_absolute_difference_as_percent_of_the_mean_size": 1.7, "mean_absolute_difference_in_changes_between_members_as_percent_of_their_mean_size": 17.6}, "CCSD(T) against ωB97M-V": {"on_each_member's_sign": {"agree": 3, "disagree": 0}, "on_each_pair's_order": {"agree": 3, "disagree": 0}, "mean_difference": -0.0267, "mean_absolute_difference_as_percent_of_the_mean_size": 3.0, "mean_absolute_difference_in_changes_between_members_as_percent_of_their_mean_size": 23.0}}}, {"quantity": "the threshold at 0 K of dissociative ionisation, in eV", "methods_and_checks": ["A threshold is the least energy that an electron has to bring for the parts at rest, with no barrier or resonance calculated, and a negative one means that the step gives out energy. Single points in PySCF, in a triple-zeta basis with diffuse functions (quadruple zeta for CCSD(T)), on ωB97X-D3(BJ) structures, with a shared spin–orbit shift and, unless the value is vertical, zero-point energy. A member may never have been made. Each ion has the lowest form that any start reached. Other isomers weren't searched for, and may lie lower. The check that follows covers only the members that are marked as within it. On 16 measured thresholds of dissociative ionisation (of halomethanes, three hydrides and three carbonyls), ωB97M-V is off by a mean of 0.25 eV (2.1%), which passes the limit of 3% that was set beforehand, as do its trends."], "members": [{"member": "e⁻ + WOF → WO⁺ + F + 2 e⁻", "ωB97M-V": 13.84, "PBE0-D3(BJ)": 13.72, "r²SCAN-D4": 13.91, "B2GP-PLYP-D3(BJ)": 13.68, "CCSD(T)": 13.69}, {"member": "e⁻ + WOF2 → WOF⁺ + F + 2 e⁻", "ωB97M-V": 14.99, "PBE0-D3(BJ)": 14.71, "r²SCAN-D4": 14.85, "B2GP-PLYP-D3(BJ)": 14.88, "CCSD(T)": 14.92}], "agreement": {"margin": 0.05, "all methods": {"on_each_member's_sign": {"agree": 2, "disagree": 0}, "on_each_pair's_order": {"agree": 1, "disagree": 0}}, "PBE0-D3(BJ) against ωB97M-V": {"on_each_member's_sign": {"agree": 2, "disagree": 0}, "on_each_pair's_order": {"agree": 1, "disagree": 0}, "mean_difference": -0.2, "mean_absolute_difference_as_percent_of_the_mean_size": 1.4, "mean_absolute_difference_in_changes_between_members_as_percent_of_their_mean_size": 13.9}, "r²SCAN-D4 against ωB97M-V": {"on_each_member's_sign": {"agree": 2, "disagree": 0}, "on_each_pair's_order": {"agree": 1, "disagree": 0}, "mean_difference": -0.035, "mean_absolute_difference_as_percent_of_the_mean_size": 0.7, "mean_absolute_difference_in_changes_between_members_as_percent_of_their_mean_size": 18.3}, "B2GP-PLYP-D3(BJ) against ωB97M-V": {"on_each_member's_sign": {"agree": 2, "disagree": 0}, "on_each_pair's_order": {"agree": 1, "disagree": 0}, "mean_difference": -0.135, "mean_absolute_difference_as_percent_of_the_mean_size": 0.9, "mean_absolute_difference_in_changes_between_members_as_percent_of_their_mean_size": 4.3}, "CCSD(T) against ωB97M-V": {"on_each_member's_sign": {"agree": 2, "disagree": 0}, "on_each_pair's_order": {"agree": 1, "disagree": 0}, "mean_difference": -0.11, "mean_absolute_difference_as_percent_of_the_mean_size": 0.8, "mean_absolute_difference_in_changes_between_members_as_percent_of_their_mean_size": 7.0}}}, {"quantity": "the threshold at 0 K of dissociative attachment, with the electron on what remains, in eV", "methods_and_checks": ["A threshold is the least energy that an electron has to bring for the parts at rest, with no barrier or resonance calculated, and a negative one means that the step gives out energy. Single points in PySCF, in a triple-zeta basis with diffuse functions (quadruple zeta for CCSD(T)), on ωB97X-D3(BJ) structures, with a shared spin–orbit shift and, unless the value is vertical, zero-point energy. A member may never have been made. Each ion has the lowest form that any start reached. Other isomers weren't searched for, and may lie lower. Thresholds of attachment aren't checked against measurements."], "members": [{"member": "e⁻ + WOF → WO⁻ + F", "ωB97M-V": 4.79, "PBE0-D3(BJ)": 4.93, "r²SCAN-D4": 5.16, "B2GP-PLYP-D3(BJ)": 4.96, "CCSD(T)": 4.8}, {"member": "e⁻ + WOF2 → WOF⁻ + F", "note": "The methods disagree on the spin of WOF⁻: the singlet is lower in r²SCAN-D4, by up to 0.08 eV. The relaxed WOF⁻ is taken as the triplet in every method.", "ωB97M-V": 4.28, "PBE0-D3(BJ)": 4.28, "r²SCAN-D4": 4.67, "B2GP-PLYP-D3(BJ)": 4.4, "CCSD(T)": 4.28}], "agreement": {"margin": 0.05, "all methods": {"on_each_member's_sign": {"agree": 2, "disagree": 0}, "on_each_pair's_order": {"agree": 1, "disagree": 0}}, "PBE0-D3(BJ) against ωB97M-V": {"on_each_member's_sign": {"agree": 2, "disagree": 0}, "on_each_pair's_order": {"agree": 1, "disagree": 0}, "mean_difference": 0.07, "mean_absolute_difference_as_percent_of_the_mean_size": 1.5, "mean_absolute_difference_in_changes_between_members_as_percent_of_their_mean_size": 27.5}, "r²SCAN-D4 against ωB97M-V": {"on_each_member's_sign": {"agree": 2, "disagree": 0}, "on_each_pair's_order": {"agree": 1, "disagree": 0}, "mean_difference": 0.38, "mean_absolute_difference_as_percent_of_the_mean_size": 8.4, "mean_absolute_difference_in_changes_between_members_as_percent_of_their_mean_size": 3.9}, "B2GP-PLYP-D3(BJ) against ωB97M-V": {"on_each_member's_sign": {"agree": 2, "disagree": 0}, "on_each_pair's_order": {"agree": 1, "disagree": 0}, "mean_difference": 0.145, "mean_absolute_difference_as_percent_of_the_mean_size": 3.2, "mean_absolute_difference_in_changes_between_members_as_percent_of_their_mean_size": 9.8}, "CCSD(T) against ωB97M-V": {"on_each_member's_sign": {"agree": 2, "disagree": 0}, "on_each_pair's_order": {"agree": 1, "disagree": 0}, "mean_difference": 0.005, "mean_absolute_difference_as_percent_of_the_mean_size": 0.1, "mean_absolute_difference_in_changes_between_members_as_percent_of_their_mean_size": 2.0}}}]}